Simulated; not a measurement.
{"formula": "Sc4NiPt2Zn", "space_group": "R-3m", "property": "surface energy and work function", "of": {"face": "(1 0 -1 1)", "terminations": ["Zn, with Sc at 0.50 Å beneath it as cut", "Sc, with Pt at 0.48 Å, Sc at 0.98 Å and Ni at 1.46 Å beneath it as cut"]}, "method": {"name": "r²SCAN on a slab", "program": "dft", "known_error": "In our r²SCAN tests, work functions were 0.2 eV too low on average and up to 0.7 (37 faces of 16 crystals), and five elements' mean surface energies within 21% of measurement; compounds' are untested."}, "notes": ["The slab has no spin, so any moment that Ni would take up at the face is left out.", "The surface stress is rough: in our test on one face of a metal, it went from 0.8 to 1.9 N/m with the mesh and the thickness.", "The cut breaks 17.0 Sc–Pt (2.79 to 2.85 Å), 14.2 Sc–Sc (3.19 to 3.35 Å), 11.3 Sc–Zn (2.85 to 2.89 Å), 8.5 Pt–Zn (3.25 Å), 5.7 Ni–Pt (3.27 Å) and 5.7 Sc–Ni (2.80 Å) bonds per nm², for the two new faces together.", "The slab's two sides differ, so its energy and stress are their means, and any pair of numbers is in the order of the terminations.", "The slab is bare and stoichiometric. A learned potential (PET-OMat) chose its cut and starting positions, from which r²SCAN relaxed it, with its middle held. A reconstruction may have been missed, and no other thickness was tried.", "The values leave out spin–orbit coupling."], "structure": {"cell": {"a": 4.611, "c": 22.598}, "sites": [["Sc", "6c", 0, 0, 0.1216], ["Sc", "6c", 0, 0, 0.372], ["Ni", "3a", 0, 0, 0], ["Pt", "6c", 0, 0, 0.249], ["Zn", "3b", 0, 0, 0.5]], "relaxed_in": "r²SCAN", "starting_structure": "a calculated one from the Alexandria database", "slab": {"atoms": 24, "thickness_A": 11.8, "surface_cell": {"a": 4.61, "b": 7.99, "gamma": 106.8}}}, "values": {"mean_surface_energy_J_per_m2": 1.59, "work_function_eV": [3.67, 3.29], "mean_tensile_surface_stress_averaged_over_directions_N_per_m": 1.5, "outer_atoms_move_out_from_slab_middle_A": [{"Zn": 0.07}, {"Sc": -0.15}]}, "ground_state": {"method": "r²SCAN", "program": "dft", "energy_above_hull_meV_per_atom": 11, "magnetic_order": "none"}, "notes_on_the_results": {"notes": ["Another cut of this face gives 1.42 J/m²."]}, "run_times": {"this_property": ["The learned potential PET-OMat, first guess at the structure, which DFT may not use (8 atoms): 8 s on 4 vCPUs (Intel Xeon).", "The learned potential PET-OMat, screening and relaxations of candidate slabs, 3 runs (at most 96 atoms): from 43 s (1 face) to 3.5 min (15 faces) on 16 vCPUs (AMD EPYC), summing to 5.1 min.", "r²SCAN relaxation in a fixed cell, 5 runs (cell with vacuum): from 14 s (16 atoms, 64 k-points, 5 steps) to 94 s (48 atoms, 20 k-points, 5 steps) on 16 vCPUs, summing to 4.2 min.", "r²SCAN single point, 6 runs: from 48 s (40 atoms, 49 k-points, cell with vacuum) to 79 s (16 atoms, 756 k-points) on 16 vCPUs, summing to 6.8 min.", "r²SCAN single point, 4 runs: from 70 s (16 atoms, 144 k-points, cell with vacuum) to 3.1 min (8 atoms, 1,428 k-points) on 4 vCPUs (Intel Xeon), summing to 9.1 min.", "Together these used 4.9 vCPU-hours.", "These runs were for 5 cuts of its faces together."]}}